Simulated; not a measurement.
{"property": "adsorption energy", "adsorbate": "RuCp2", "adsorbate_name": "bis(cyclopentadienyl)ruthenium", "adsorbate_formula": "C10H10Ru", "surface": "bare Ag(111)", "series": ["Adsorption of RuCp2 on the close-packed faces of bare metals, changing the metal"], "definition": "The energy of the slab with one adsorbate, less those of the relaxed clean slab and the free adsorbate, so that a negative one means binding. It has no zero-point, thermal or spin–orbit term.", "method": "Plane-wave PAW DFT, with a dipole correction and Gaussian smearing of 0.2 eV, extrapolated to none. r²SCAN+rVV10 relaxed the slabs at a cutoff of 570 eV with a shifted 2×2 mesh, and their energies are single points with a shifted 4×4 mesh. rev-vdW-DF2 and vdW-DF2 each relaxed the lowest structure and its references again, with no search of its own (so a looser form may be lower in it) and with the slab scaled to its own lattice, at 510 eV (570 for vdW-DF2). The free adsorbate is in a box, at Γ with 0.01 eV of smearing, relaxed from a conformer that the learned potential OrbMol chose. The DFT code's cutoffs are the middle of a smooth edge, and its single points have its search for lower electronic states. The slab's runs have no spin, and that with the adsorbate was tested for a magnetic state.", "slab": "The slab was cut from the bulk crystal, with 4 atomic layers. The lowest 2 are held at the bulk's places. Its cell has 64 Ag, and one adsorbate on one side, which is 0.87 per nm².", "search": "The learned potential PET-MAD with D3 and another learned potential proposed poses from 240 starts and 48 further moves. DFT took a few steps in 14 trials, and went on to relax 2. The search was for the whole molecule, and didn't look for its reactions, whose products may lie much lower. A further search with PET-MAD, from 80 more starts, let the molecule's ligands slip on its metal, and DFT's trials include its best whole poses. Starts were put in contact, so a barrier may lie between the gas and a structure here.", "known_errors": "Against 16 measured energies of NH₃ and small organic molecules on Cu, Ag, Au and Pt, r²SCAN+rVV10 failed our check. It missed them by 0.22 eV on average (31% of their mean), always binding too strongly, and changes between like cases by 0.22 eV (42%). The other methods' errors in the energies were 11% in rev-vdW-DF2, 34% in vdW-DF2 and 55% in RPBE (4 cases). None of those adsorbates had Ru. Against the RPA on its own structures, on Cu, Ru, Mo and TiN, r²SCAN+rVV10 bound molecules more strongly by 0.42 eV on average (44%, in 38 cases), and atoms and radicals by 0.45 eV (12%, in 17). rev-vdW-DF2 did so by 21% and 13%. In 70 random cases, two searches that were at least as thorough as this one differed by over 0.05 eV in five (by up to 1.2 eV, or about 50%), and in a sixth only one of them found a minimum with the molecule whole. So a lower structure is missed in a few per cent or more. In 25 cases, 1.3 to 2 times the area moved the energy by 0.02 eV on average (1%), and 0.19 at most. On ten metallic faces two more held layers moved CO's and O's energies by 0.06 eV on average (2%), and by 0.13 at most.", "adsorption_energy_eV": {"r²SCAN+rVV10": -0.75, "rev-vdW-DF2": -0.53, "vdW-DF2": -0.44}, "agreement": "The 3 functionals agree on the sign. They span 0.31 eV, or 41% of r²SCAN+rVV10's value.", "log10_of_the_desorption_rate_per_s": {"about": "Only an estimate, which takes the binding energy for the barrier. Its prefactor of 1e16 per second is assumed, and could be off by two or three powers of ten. Each 0.1 eV of error in the energy is about another, and r²SCAN+rVV10 mostly binds too strongly, so the true rate is probably higher, and may lie outside the range. A reaction may come first.", "150 °C": {"r²SCAN+rVV10": 7, "range_over_the_functionals": [7, 11]}, "300 °C": {"r²SCAN+rVV10": 9, "range_over_the_functionals": [9, 12]}}, "in_r²SCAN+rVV10": {"geometry": {"about": "A bond here is a distance within 0.4 Å of the sum of two covalent radii, or 0.3 Å with H.", "binding": "No atom of it is within bonding distance of the surface, and it has no ordinary hydrogen bond.", "pair_that_comes_nearest_to_a_bond_ang": {"adsorbate C to surface Ag": 2.96}, "height_of_its_lowest_C_over_the_outermost_Ag_ang": 2.92, "largest_move_in_the_slab_but_for_H_ang": {"Ag": 0.03}, "shortest_distance_to_its_periodic_images_ang": 7.16}, "parts_of_the_energy_eV": {"straining_the_slab": 0.01, "straining_the_adsorbate": 0.0, "joining_the_two_in_those_shapes": -0.76}, "rVV10's_term_within_the_whole_eV": -0.5, "bader_charges_e": {"net_on_the_adsorbate's_atoms": 0.02}, "dipole_of_the_free_adsorbate_debye": 0.0, "work_function_clean_and_covered_eV": [4.51, 3.77], "d_band_centre_of_the_clean_site_from_the_fermi_level_eV": {"Ag": -4.39}, "structure": {"about": "In Å, from the slab's nearest atom, with z along the outward normal.", "cell_ang": [[11.53, 0.0, 0.0], [-5.765, 9.985, 0.0], [0.0, 0.0, 28.0]], "adsorbate": ["Ru -1.42 -0.79 4.74", "C -2.63 -0.71 6.54", "C -1.71 0.39 6.54", "C -0.39 -0.14 6.54", "C -0.48 -1.57 6.54", "C -1.86 -1.92 6.54", "H -3.70 -0.64 6.54", "H -1.98 1.43 6.54", "H 0.53 0.43 6.54", "H 0.35 -2.26 6.54", "H -2.27 -2.92 6.54", "C -1.71 0.39 2.93", "C -2.63 -0.70 2.93", "C -1.88 -1.92 2.93", "C -0.49 -1.58 2.93", "C -0.38 -0.15 2.93", "H -1.97 1.44 2.93", "H -3.71 -0.63 2.94", "H -2.29 -2.92 2.94", "H 0.34 -2.27 2.93", "H 0.53 0.42 2.94"], "nearest_atoms_of_the_slab": ["Ag 0.00 0.00 0.00", "Ag -1.46 -2.52 0.00", "Ag -2.91 0.00 0.00", "Ag 1.44 -2.51 -0.01", "Ag -1.46 2.50 -0.01", "Ag -4.35 -2.51 -0.01", "Ag -5.79 -0.01 0.01", "Ag -2.90 -5.00 0.00", "Ag 1.43 2.49 0.00", "Ag 2.88 -0.01 0.01"]}}, "as_the_other_functionals_relaxed_it": {"rev-vdW-DF2": {"lattice_longer_by_percent": 0.8, "distance_from_its_C_to_Ag_ang": 3.06}, "vdW-DF2": {"lattice_longer_by_percent": 6.2, "distance_from_its_C_to_Ag_ang": 3.44}}, "orbital_levels_from_the_vacuum_eV": {"about": "An empty level within 1.2 eV of the vacuum is left out.", "r²SCAN+rVV10": {"free_adsorbate": {"highest_filled": -4.82}}}, "runs_below": "They are those on the slab with its adsorbate, and any that ran out of memory. The references' had like inputs, and are left out with their warnings. The first steps were stopped after six on purpose, which the DFT code can call a failure.", "run_times": ["relaxations with a learned potential, and not DFT (85 atoms): 22 s on one shared H100.", "search for poses with the learned potential PET-MAD-S 1.6.0 and D3, 2 runs (85 atoms): 861 to 1,369 s each on 16 vCPUs (Intel Xeon).", "r²SCAN+rVV10 first steps from several poses in the DFT code, 4 runs (85 atoms): 1,021 to 2,008 s each on 8 vCPUs (Intel Xeon).", "r²SCAN+rVV10 relaxation, 2 runs (85 atoms): 108 to 142 s each on 8 vCPUs (AMD EPYC, Intel Xeon).", "r²SCAN+rVV10 single point (85 atoms): 785 s on 32 vCPUs (AMD EPYC).", "r²SCAN+rVV10 single point (85 atoms): 816 s on 16 vCPUs (Intel Xeon).", "rev-vdW-DF2 relaxation (85 atoms): 580 s on 8 vCPUs (AMD EPYC).", "rev-vdW-DF2 single point (85 atoms): 106 s on 16 vCPUs (AMD EPYC).", "vdW-DF2 relaxation (85 atoms): 1,223 s on 8 vCPUs (Intel Xeon).", "vdW-DF2 single point (85 atoms): 129 s on 16 vCPUs (AMD EPYC)."]}